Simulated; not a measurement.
{"formula": "TmCr2Si2", "space_group": "I4/mmm", "property": "magnetic ground state among collinear orders", "method": {"name": "r²SCAN", "program": "our DFT code", "known_error": "On metals of V to Ni other than oxides and halides in our tests, it told rightly whether a magnet has a net moment or is an antiferromagnet in 82 of 96, made strong magnets' net moments 14% too large on average, and gave moments to 13 of 22 that have no magnetic order. Its competing phases and elements may have used one too. Put on one zero, their energies agreed within 0.13 meV per atom in nine of ten, but about one magnetic run in fifty ended in another state."}, "notes": ["The moments are spins alone, and a site's is that within a sphere whose radius is about 0.4 of its atom's shortest bond.", "Tm is calculated as trivalent, with its 4f electrons held in the core, so their moment and levels are left out. Its PAW file is pslibrary's, regenerated with an added f projector that was set by agreement with VASP.", "r²SCAN can give a metal moments that are too large, or that the real one lacks, and can choose the wrong order.", "r²SCAN's large moments on Cr made several metals' volumes over 5% too large in our tests."], "caution": "Some of these results are doubtful; see the notes after them.", "structure": {"cell": {"a": 3.933, "c": 10.654}, "sites": [["Tm", "2a", 0, 0, 0], ["Cr", "4d", 0, 0.5, 0.25], ["Si", "4e", 0, 0, 0.3894]], "relaxed_in": "r²SCAN", "starting_structure": "a calculated one from the Materials Project"}, "values": {"magnetic_order_without_4f_moments": "antiferromagnetic", "kind_of_order_is_decided_in_this_method": true, "net_moment_without_4f_moments_μB_per_formula_unit": 0.0, "site_moments_without_4f_moments_μB": {"Cr": [2.78, -2.78]}, "list_of_orders": [{"order": "the ground state's order (spins opposed in all of the Cr–Cr pairs at 2.84 Å and all at 5.18 Å)", "energy_meV_per_magnetic_atom": -295}, {"order": "spins opposed in all of the Cr–Cr pairs at 2.84 Å and none at 5.18 Å", "energy_meV_per_magnetic_atom": -120}, {"order": "spins opposed in half of the Cr–Cr pairs at 2.84 Å and none at 5.18 Å", "energy_meV_per_magnetic_atom": -69}, {"order": "spins opposed in half of the Cr–Cr pairs at 2.84 Å and half at 5.18 Å", "energy_meV_per_magnetic_atom": -31}, {"order": "parallel spins", "energy_meV_per_magnetic_atom": 0}]}, "ground_state": {"method": "r²SCAN", "program": "our DFT code", "energy_above_hull_meV_per_atom": 0}, "notes_on_the_results": {"notes": ["By their coarse meshes of k-points, the list's energies can be several meV off.", "Spins are opposed in all of the Cr–Cr pairs at 2.78 Å and in none at 3.93 Å. The spins form alternating (101) layers, 1.8 Å apart.", "This is the lowest state found from nine collinear starts. The list's distances and energies, per Cr, are from rougher runs with fewer k-points, on the structure relaxed from parallel spins. With the two compared states relaxed and with the full k-points, this state lies 345 meV per Cr below parallel spins. The list leaves out further states, from −13.6 up."]}}